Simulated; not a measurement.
{"formula": "Mg5In3", "space_group": "Fmmm", "property": "surface energy and work function", "of": {"face": "(1 1 1)", "termination": "half a plane of In, with Mg at 0.60 Å, In at 1.24 Å and Mg at 1.80 Å beneath it as cut"}, "method": {"name": "r²SCAN on a slab", "program": "dft", "known_error": "In our r²SCAN tests, work functions were 0.2 eV too low on average and up to 0.7 (37 faces of 16 crystals), and five elements' mean surface energies within 21% of measurement; compounds' are untested."}, "notes": ["The surface stress is rough: in our test on one face of a metal, it went from 0.8 to 1.9 N/m with the mesh and the thickness.", "The cut leaves half of one plane on each side, and a face that ends in a whole plane can have very different values.", "The slab is bare and stoichiometric. A learned potential (PET-OMat) chose its cut and starting positions, from which r²SCAN relaxed it. A reconstruction may have been missed, and no other thickness was tried."], "caution": "The crystal's structure or ground state is in some doubt; see the notes after the results.", "values": {"surface_energy_J_per_m2": 0.69, "work_function_eV": 3.88, "tensile_surface_stress_averaged_over_directions_N_per_m": 0.9, "outer_atoms_move_out_from_slab_middle_A": {"In": -0.2}}, "structure": {"cell": {"a": 6.392, "b": 8.803, "c": 12.814}, "sites": [["Mg", "4a", 0, 0, 0], ["Mg", "16j", 0.25, 0.25, 0.1255], ["In", "4b", 0, 0, 0.5], ["In", "8i", 0, 0, 0.2416]], "relaxed_in": "r²SCAN", "starting_structure": "a calculated one from the Alexandria database", "slab": {"atoms": 48, "thickness_A": 14.4, "surface_cell": {"a": 7.16, "b": 10.88, "gamma": 74.8}}}, "ground_state": {"method": "r²SCAN", "program": "dft", "energy_above_hull_meV_per_atom": 10, "magnetic_order": "none"}, "notes_on_the_results": {"notes": ["The cut breaks 23.9 Mg–In (3.10 to 3.21 Å), 13.3 Mg–Mg (3.16 to 3.22 Å) and 5.3 In–In (3.20 to 3.31 Å) bonds per nm², for the two new faces together.", "Another cut of this face gives 0.69 J/m², as the mean of its two sides.", "Another cut of this face gives 0.68 J/m², as the mean of its two sides.", "The remaining notes are on the crystal's structure and ground state.", "Learned potentials relaxed some other structures of this formula and put them higher, and DFT didn't calculate them, so one may still be lower."]}, "run_times": {"this_property": ["The learned potential PET-OMat, first guess at the structure, which DFT may not use (8 atoms): 12 s on 4 vCPUs (AMD EPYC).", "The learned potential PET-OMat, screening and relaxations of candidate slabs, 3 runs (at most 112 atoms): from 31 s (1 face) to 2.0 min (12 faces) on 16 vCPUs (Intel Xeon), summing to 3.0 min.", "r²SCAN relaxation in a fixed cell, 6 runs (cell with vacuum): from 20 s (16 atoms, 49 k-points, 3 steps) to 1.8 min (48 atoms, 24 k-points, 5 steps) on 16 vCPUs, summing to 5.7 min.", "r²SCAN single point, 11 runs: from 11 s (8 atoms, 1,100 k-points) to 1.9 min (48 atoms, 40 k-points, cell with vacuum) on 16 vCPUs (AMD EPYC), summing to 7.5 min.", "Together these used 4.3 vCPU-hours.", "These runs were for 6 cuts of its faces together."]}}